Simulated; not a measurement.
{"formula": "GaAlSb2", "space_group": "P-4m2", "property": "a dopant's or impurity's charge states, levels and formation energy", "of": {"defect": "Cd on Ga's site"}, "series": ["Guests on Ga's site in GaAlSb2 (P-4m2)", "Cd on Ga's site in different crystals"], "results": {"r²SCAN+rVV10": {"method": {"name": "r²SCAN+rVV10 supercell at one k-point, searched from several starting structures in PBEsol, corrected for its size, and set against HSE06's band edges, with the energies of the states that are stable or nearly so from a larger supercell of 96 atoms at four k-points", "program": "VASP 6.6.1 for the supercells and the alignment of the band edges, and our DFT code for the host's permittivities, gap in HSE06 and competing phases, with our own scripts for the search, the relaxations and the size correction", "known_error": "As it's run here, 23 levels of single acceptors were 0.20 eV from measured ones on average, or 48% of their mean depth, and mostly too deep. It gave no value for 1 more, which may be the harder ones. The tests of the method as it's run here weren't blind: the calculation, and our rules for which values count, were refined after results on those cases had been seen, though nothing was fitted to them. With earlier builds and no larger supercell, a blind test missed our pass mark on 15 acceptors, whose depths were 0.20 eV from measured ones on average (75% of the mean depth), and mostly too large. Formation energies were checked only for 8 interstitial 3d metals in Si, and were 0.43 eV (16%) from measured ones on average, and mostly too low.", "formation_energies": "They are VASP's, all raised by 0.01 eV, which is our DFT code's difference from it on single points at a charge of −1, each with its own elements. That is because VASP's PAW files here are lighter."}, "values": {"host_band_gap_in_HSE06_eV": 1.09, "stable_charges": [0, -1], "transition_levels": [{"charges": "0/-1", "rests_on": "a hydrogen-like model with r²SCAN's band mass", "above_valence_band_eV": 0.02, "below_conduction_band_eV": 1.07, "kind": "shallow acceptor"}], "formation_energy_with_fermi_level_at_valence_band_top_eV": {"0": 0.81, "-1": 0.83}, "formation_energy_with_fermi_level_in_mid_gap_eV": 0.28, "growth_for_these_energies": {"favours_the_defect": "most", "chemical_potentials_from_elements_at_0_K_eV": {"Cd": 0.0, "Ga": -0.25}, "in_equilibrium_with": ["solid CdSb from the Materials Project", "solid GaSb from the Materials Project"]}}, "bader_charges": {"method": "Bader's partition of r²SCAN+rVV10's density in our DFT code, on VASP's structures and spins, in units of e. They are usually much smaller than formal charges.", "by_the_cell's_charge": {"−1": {"guest": 0.29, "atom_that_it_replaces": 0.4, "nearest_neighbours": [{"element": "Sb", "count": 4, "mean_charge": -1.21, "in_the_perfect_crystal": -1.12}]}}}, "second_code": {"method": "Our DFT code repeated the stable states in r²SCAN+rVV10 as single points on VASP's structures and spins, with its own PAW files and its own energies of the elements. It then searched each for a lower electronic state, with the spin free and the atoms held. The structures, the band edges, any change in a larger supercell and any hydrogen-like estimate are taken from the first calculation, so those aren't checked.", "formation_energy_from_the_elements_in_mid_gap": {"VASP_eV": 0.52, "dft_eV": 0.53, "difference_as_percent": 2.3}, "search_by_charge": {"−1": "It found no state more than 0.05 eV lower."}}}, "HSE06": {"method": {"name": "HSE06 supercell at one k-point, with the atoms relaxed from where r²SCAN+rVV10 left them after a search in PBEsol, and corrected for its size, with r²SCAN+rVV10's changes of energy in a larger supercell of 96 atoms at four k-points", "program": "Our DFT code, after the semilocal runs in VASP 6.6.1, with our own scripts for the search, the relaxations and the size correction", "known_error": "As it's run here, 22 levels of single acceptors were 0.12 eV from measured ones on average, or 29% of their mean depth. It gave no value for 2 more, which may be the harder ones. The tests of the method as it's run here weren't blind: the calculation, and our rules for which values count, were refined after results on those cases had been seen, though nothing was fitted to them."}, "values": {"host_band_gap_eV": 1.09, "stable_charges": [0, -1], "transition_levels": [{"charges": "0/-1", "above_valence_band_eV": 0.16, "below_conduction_band_eV": 0.93, "doubt": "Its hole may be widely spread, which in so small a cell makes it too deep"}]}}, "DD-RSH-CAM": {"method": {"name": "DD-RSH-CAM supercell at one k-point, with the atoms relaxed from where r²SCAN+rVV10 left them after a search in PBEsol, and corrected for its size, with r²SCAN+rVV10's changes of energy in a larger supercell of 96 atoms at four k-points", "program": "Our DFT code, after the semilocal runs in VASP 6.6.1, with our own scripts for the search, the relaxations and the size correction", "known_error": "As it's run here, 20 levels of single acceptors were 0.53 eV from measured ones on average, or 122% of their mean depth, and mostly too deep. We count that as a miss. It gave no value for 4 more, which may be the harder ones. The tests of the method as it's run here weren't blind: the calculation, and our rules for which values count, were refined after results on those cases had been seen, though nothing was fitted to them."}, "values": {"host_band_gap_eV": 1.16, "stable_charges": [0, -1], "transition_levels": [{"charges": "0/-1", "above_valence_band_eV": 0.22, "below_conduction_band_eV": 0.94, "doubt": "Its hole may be widely spread, which in so small a cell makes it too deep"}]}}}, "agreement": "The functionals r²SCAN+rVV10, HSE06 and DD-RSH-CAM agree that this defect can turn negative (an acceptor level), and that it is stable at a charge of 0 and −1. A level counts here however deep it is, and needn't dope the crystal. The one level that can be compared is (0/−1): r²SCAN+rVV10, HSE06 and DD-RSH-CAM put it 2%, 15% and 19% of the way up their gaps, and differ by 17% of the gap. In r²SCAN+rVV10 it is taken as shallow, with a hydrogen-like model's depth. These results aren't independent: the hybrids start from r²SCAN+rVV10's structures and spins, or from each other's, and try no other charge, and r²SCAN+rVV10 takes HSE06's band edges.", "formation_energy_from_the_elements_in_mid_gap": {"about": "The guest comes from its element at 0 K, and any atom that it replaces returns to its own, so no compound limits their chemical potentials. The Fermi level is in the middle of HSE06's gap, and each method has its own lowest charge there. The elements have r²SCAN's structures and magnetic orders in each method, but for weak moments and moves worth under 0.05 eV, and any change that r²SCAN found in a larger supercell is added in each. Unless it's noted otherwise, the r²SCAN and rev-vdW-DF2 values are VASP's, shifted by our DFT code's difference from it on single points in r²SCAN. The HSE06 value comes from the same code and supercells as its levels, with no dispersion forces. The rev-vdW-DF2 value comes from single points in VASP on r²SCAN's structures and spins, at each charge within 0.5 eV of the lowest in r²SCAN. HSE06's and rev-vdW-DF2's formation energies haven't been checked against measurements.", "r²SCAN+rVV10": {"program": "VASP, shifted towards our DFT code", "charge": -1, "energy_eV": 0.53}, "HSE06": {"program": "our DFT code", "charge": -1, "energy_eV": 0.55, "by_charge_with_fermi_level_at_valence_band_top_eV": {"0": 0.94, "−1": 1.1}}, "rev-vdW-DF2": {"program": "VASP, shifted towards our DFT code", "charge": -1, "energy_eV": 0.57}, "agreement": {"on_the_sign": "they agree", "spread_eV": 0.04, "spread_as_percent_of_the_mean_size": 7}}, "explaining_quantities": {"about": "These are for the first supercell, and the charges that came out stable, except those whose energy is only an estimate. Each functional relaxes from the last one's structure, and stops once it's predicted to gain under 8 meV more (16 in r²SCAN, after its first step), so distances may be a few hundredths of an Å off its own minimum, or still the last one's. One k-point can split bonds that should be equal, by as much as 6% for a soft centre in a narrow gap, and so a splitting of that size doesn't show a real distortion. A guest's move off its site may be false too. Orbitals are Kohn–Sham ones at the supercell's one k-point, which misses the band edges, and count from that functional's own valence-band top with no correction for the cell's charge, so they aren't transition levels. The nearest atoms needn't all be bonded.", "host_band_edges_on_r²SCAN+rVV10's_structure_with_the_mean_potentials_aligned": {"r²SCAN+rVV10": {"valence_band_top_eV": 0.0, "conduction_band_bottom_eV": 0.73}, "HSE06": {"valence_band_top_eV": -0.23, "conduction_band_bottom_eV": 0.86}}, "host_static_permittivity_in_r²SCAN_principal_values": [13.6, 13.6, 13.6], "r²SCAN+rVV10": {"moments_and_shares": "within VASP's atomic spheres", "nearest_atoms_of_the_replaced_atom_Å": {"Sb": [2.65, 2.65, 2.65, 2.65]}, "by_charge": {"-1": {"no_atom_moved_in_this_functional": true, "nearest_atoms_Å": {"Sb": [2.74, 2.74, 2.74, 2.74]}, "guest_off_its_site_Å": 0.01, "largest_move_of_a_host_atom_Å": 0.1, "the_cell's_moment_μB": 0, "highest_filled_orbital": {"eV": -0.03, "percent_on_the_guest": 3}, "lowest_empty_orbital": {"eV": 1.52, "percent_on_the_guest": 1}}}}, "HSE06": {"moments_and_shares": "Hirshfeld's and Voronoi's, in our DFT code", "nearest_atoms_of_the_replaced_atom_Å": {"Sb": [2.65, 2.65, 2.66, 2.66]}, "by_charge": {"0": {"nearest_atoms_Å": {"Sb": [2.75, 2.76, 2.79, 2.79]}, "guest_off_its_site_Å": 0.01, "largest_move_of_a_host_atom_Å": 0.14, "the_cell's_moment_μB": 1, "moment_on_the_guest_μB": 0.04, "highest_filled_orbital": {"eV": -0.08, "percent_on_the_guest": 3}, "lowest_empty_orbital": {"eV": 0.21, "percent_on_the_guest": 4}}, "-1": {"nearest_atoms_Å": {"Sb": [2.76, 2.76, 2.76, 2.77]}, "guest_off_its_site_Å": 0.01, "largest_move_of_a_host_atom_Å": 0.12, "the_cell's_moment_μB": 0, "highest_filled_orbital": {"eV": -0.05, "percent_on_the_guest": 4}, "lowest_empty_orbital": {"eV": 1.9, "percent_on_the_guest": 1}}}}, "DD-RSH-CAM": {"moments_and_shares": "Hirshfeld's and Voronoi's, in our DFT code", "nearest_atoms_of_the_replaced_atom_Å": {"Sb": [2.66, 2.66, 2.66, 2.66]}, "by_charge": {"0": {"nearest_atoms_Å": {"Sb": [2.76, 2.76, 2.79, 2.79]}, "guest_off_its_site_Å": 0.01, "largest_move_of_a_host_atom_Å": 0.14, "the_cell's_moment_μB": 1, "moment_on_the_guest_μB": 0.04, "highest_filled_orbital": {"eV": -0.07, "percent_on_the_guest": 3}, "lowest_empty_orbital": {"eV": 0.31, "percent_on_the_guest": 4}}, "-1": {"nearest_atoms_Å": {"Sb": [2.77, 2.77, 2.77, 2.77]}, "guest_off_its_site_Å": 0.01, "largest_move_of_a_host_atom_Å": 0.12, "the_cell's_moment_μB": 0, "highest_filled_orbital": {"eV": -0.04, "percent_on_the_guest": 4}, "lowest_empty_orbital": {"eV": 1.89, "percent_on_the_guest": 1}}}}}, "structure": {"host": {"relaxed_in": "r²SCAN+rVV10", "relaxed_by": "our DFT code", "cell": {"a": 4.338, "c": 6.129}, "sites": [["Ga", "1a", 0, 0, 0], ["Al", "1c", 0.5, 0.5, 0.5], ["Sb", "2g", 0, 0.5, 0.2487]], "starting_structure": "an ordered model of a disordered alloy, made by putting other elements into a structure from the Materials Project or the Crystallography Open Database and relaxing it with the learned potential PET-OMat"}, "defect_in_r²SCAN+rVV10": {"supercell_vectors_Å": [[-4.338, -8.677, -6.129], [4.338, -8.677, 6.129], [-8.677, 4.338, 6.129]], "the_16_nearest_atoms_from_the_guest_by_charge_Å": {"-1": [["Sb", 0.0, 2.23, 1.6], ["Sb", -2.24, -0.02, -1.58], ["Sb", 0.0, -2.23, 1.59], ["Sb", 2.24, 0.0, -1.58], ["Ga", -0.03, 4.32, 0.04], ["Ga", 0.0, -4.33, 0.05], ["Ga", 4.34, 0.01, 0.0], ["Ga", -4.35, -0.02, -0.04], ["Al", -2.21, 2.15, -3.07], ["Al", 2.19, 2.16, -3.07], ["Al", 2.2, -2.16, -3.07], ["Al", -2.17, 2.2, 3.09], ["Al", -2.17, -2.2, 3.09], ["Al", 2.16, -2.21, 3.09], ["Al", -2.21, -2.17, -3.08], ["Al", 2.16, 2.22, 3.1]]}}}, "notes": {"on all the methods": ["Charges from +1 to −1 were calculated, in a supercell of 48 atoms whose images lie 11.5 Å apart. There, at one mean-value k-point, away from Γ, VASP relaxed 13 defect structures with PBEsol, and then, with r²SCAN+rVV10, the best at each charge that the defect held. A relaxation stops, often at its first step in the second functional, once it is predicted to gain under 4 meV more in the first or 8 meV in the second (16 after its first step), and that gain is counted. One that runs out of steps may have up to 50 meV left. The size correction (after Kumagai and Oba) uses a static permittivity of 13.6. Of the structures in PBEsol, 4 began from random distortions, at a charge of −1. Where PBEsol left other forms near the best there, the lowest few were relaxed in r²SCAN+rVV10 too. That stage found no clearly lower state that is counted.", "Only the nearest neighbours are listed, so longer bonds may be left out.", "Every value leaves out spin–orbit coupling, which in r²SCAN+rVV10 narrows the host's gap by 0.21 eV (28%).", "The host was relaxed with its symmetry kept. On a coarser k-mesh that both codes took, VASP's gap with the supercell's PAW files differs from our DFT code's in HSE06 by +0.032 eV (+2.9%), and in DD-RSH-CAM by +0.132 eV (+11.2%). The conduction-band bottom is set by our DFT code's gap, so depths below it from VASP's cells would change by as much against VASP's own.", "DD-RSH-CAM's share of exact exchange comes from the electronic permittivity in r²SCAN, and wasn't made self-consistent. Fitted to the screening in the random-phase approximation on r²SCAN's bands, its inverse range is 1.15 Å⁻¹.", "The search can still miss a lower structure. In 91 settled defects of a random sample, twelve further random starting structures at each charge that they held lowered the least energy at some Fermi level by over 0.1 eV in 11, in r²SCAN's first supercell. The median of those falls was 0.4 eV (17% of the gap), and the largest 1.9 eV. Counting unstable charges too, 27 of 424 states fell by over 0.1 eV. This record's values include no such further random structures.", "To scale any error here, 0.1 eV is 9.1% of this crystal's gap in HSE06. The tests and other runs of ours that the methods' notes cite mostly used earlier builds of the programs."], "on r²SCAN+rVV10": ["Aligned by the mean electrostatic potential, HSE06's valence-band top lies 0.23 eV below r²SCAN+rVV10's, and its conduction-band bottom 0.13 eV above r²SCAN+rVV10's, whose gap is 0.73 eV with the supercell's settings. Unless it is said below, a deep level stays put while those edges move, so its depth changes by that edge's shift.", "With r²SCAN+rVV10, VASP also relaxed the states that are stable or nearly so in a larger supercell, of 96 atoms whose images lie 15.0 Å apart, and corrected them likewise. That changed their energies by 0.00 eV at −1. In that cell they and the perfect crystal were last relaxed with four k-points in place of one, which by itself changed their energies by up to 0.01 eV. The results include those changes, while the structures are the first cell's. Any other charge takes the change of the nearest one that was repeated. Counting from the valence-band top, the first cell alone gave (0/−1) shallow, about 0.022 eV from the valence-band top by a hydrogen-like model.", "The level (0/−1) is shallow: no deeper state of its hole was found by a search that began in PBEsol, and a hydrogen-like model with a calculated band mass of 0.3 free-electron masses binds it by roughly 0.022 eV.", "At a charge of −1, it has 4 Sb at 2.74 Å, where Ga had 4 Sb at 2.65 Å.", "These energies put the crystal 4 meV per atom above its competing phases of other formulas, which is within the functional's error, so it is taken as level with them, which narrows the chemical potentials' range or fixes them.", "With the Fermi level less than 0.26 eV below the conduction-band bottom its energy is below zero, so it would form until it had pushed the Fermi level back.", "The chemical potentials rest on energies at 0 K in r²SCAN+rVV10, by our DFT code, of the elements, the host and any competing phases, each relaxed within its symmetry and searched for lower magnetic states in small cells. Those phases were picked from lists of known and predicted crystals by earlier calculations and learned potentials' estimates, so one may have been missed. Unmeasured cells that seem to be only the host with a little of the guest weren't counted.", "The formation energy depends only on the difference between the two chemical potentials, and other pairs may give the same."], "on HSE06": ["Our DFT code then relaxed the perfect cell and two of the defect's structures in HSE06, on the same lattice but without dispersion forces. The perfect cell's atoms moved by up to 0.01 Å, which gained 0.00 eV, and the defect's structures were given the same moves beforehand. The valence-band top and the gap of 1.09 eV are HSE06's by our DFT code for the crystal's own cell, whose atoms were relaxed likewise, but on a k-mesh and with its symmetry kept. That hardly changed the gap.", "A carrier is widely spread in the hybrid. In so small a cell such a hole's exchange with itself and the size correction tend to make its level too deep, and it may really be shallow.", "At each structure's end our DFT code searched for a lower electronic state, with the net spin free. The atoms were held in that search, so it can miss a state that is lower only once they have moved. For the states that count it found none more than 0.03 eV lower.", "With r²SCAN+rVV10, VASP also relaxed the states that are stable or nearly so in a larger supercell, of 96 atoms whose images lie 15.0 Å apart, and corrected them likewise. That changed their energies by 0.00 eV at −1. In that cell they and the perfect crystal were last relaxed with four k-points in place of one, which by itself changed their energies by up to 0.01 eV. HSE06 wasn't run in that cell, and its energies at those charges are given the same changes. Any other charge takes the change of the nearest one that was repeated.", "As the Fermi level rises through the gap, the defect's charge goes from 0 to −1. (0/−1) lies 0.16 eV above the valence-band top and 0.93 eV below the conduction-band bottom. No positive state was found to be stable in the gap.", "Counting from the valence-band top, the study from r²SCAN+rVV10's energies, in the same gap, has (0/−1) shallow, about 0.022 eV from the valence-band top by a hydrogen-like model.", "At a charge of −1, it has 4 Sb at 2.76 Å, where Ga had 4 Sb at 2.65 Å. At a charge of 0, with one unpaired electron, it has 4 Sb at 2.75 to 2.79 Å, where Ga had 4 Sb at 2.65 Å.", "The defect's own relaxation in HSE06 gained 0.01 eV at 0 and 0.00 eV at −1. At a charge of 0 a carrier has a wide orbital, which in so small a cell gains up to 0.09 eV too much by exchange with itself, so it may be bound that much less.", "The following capture's numbers are only for information, and aren't settled, since a carrier has a wide orbital, which so small a cell confines. At a charge of 0 the defect can capture an electron from the conduction-band bottom, which frees 0.93 eV. The atoms then move, by 0.8 amu^½ Å in mass-weighted distance, and give 0.05 eV to phonons, so the emission peaks at 0.88 eV. They relax too little within the cell for the phonons' energy to be told from noise, but by a classical estimate the band is 0.12 eV wide at half its height at 300 K. As it came, that energy is 28 meV, for a Huang–Rhys factor of 1.8, which is only for information. The two states' parabolas cross 4.0 eV up, which is the classical barrier to capture without light. Any error in HSE06's gap passes into these energies."], "on DD-RSH-CAM": ["Our DFT code then relaxed the perfect cell and two of the defect's structures in DD-RSH-CAM, on the same lattice but without dispersion forces. The perfect cell's atoms moved by up to 0.02 Å, which gained 0.02 eV, and the defect's structures were given the same moves beforehand. The valence-band top and the gap of 1.16 eV are DD-RSH-CAM's by our DFT code for the crystal's own cell, whose atoms were relaxed likewise, but on a k-mesh and with its symmetry kept. That narrowed the gap by 0.01 eV. DD-RSH-CAM's share of exact exchange falls from 100% at short range to 8% at long range, which is the inverse of the crystal's electronic permittivity, and is half way between at 0.4 Å.", "A carrier is widely spread in the hybrid. In so small a cell such a hole's exchange with itself and the size correction tend to make its level too deep, and it may really be shallow.", "At each structure's end our DFT code searched for a lower electronic state, with the net spin free. The atoms were held in that search, so it can miss a state that is lower only once they have moved. For the states that count it found none more than 0.03 eV lower.", "With r²SCAN+rVV10, VASP also relaxed the states that are stable or nearly so in a larger supercell, of 96 atoms whose images lie 15.0 Å apart, and corrected them likewise. That changed their energies by 0.00 eV at −1. In that cell they and the perfect crystal were last relaxed with four k-points in place of one, which by itself changed their energies by up to 0.01 eV. DD-RSH-CAM wasn't run in that cell, and its energies at those charges are given the same changes. Any other charge takes the change of the nearest one that was repeated.", "As the Fermi level rises through the gap, the defect's charge goes from 0 to −1. (0/−1) lies 0.22 eV above the valence-band top and 0.94 eV below the conduction-band bottom. No positive state was found to be stable in the gap.", "Counting from the valence-band top, the study from r²SCAN+rVV10's energies, in HSE06's gap of 1.1 eV, has (0/−1) shallow, about 0.022 eV from the valence-band top by a hydrogen-like model.", "At a charge of −1, it has 4 Sb at 2.77 Å, where Ga had 4 Sb at 2.66 Å. At a charge of 0, with one unpaired electron, it has 4 Sb at 2.76 to 2.79 Å, where Ga had 4 Sb at 2.66 Å.", "The defect's own relaxation in DD-RSH-CAM gained 0.01 eV at 0 and 0.00 eV at −1. At a charge of 0 a carrier has a wide orbital, which in so small a cell gains up to 0.14 eV too much by exchange with itself, so it may be bound that much less.", "The following capture's numbers are only for information, and aren't settled, since a carrier has a wide orbital, which so small a cell confines. At a charge of 0 the defect can capture an electron from the conduction-band bottom, which frees 0.94 eV. The atoms then move, by 0.8 amu^½ Å in mass-weighted distance, and give 0.05 eV to phonons, so the emission peaks at 0.90 eV. They relax too little within the cell for the phonons' energy to be told from noise, but by a classical estimate the band is 0.12 eV wide at half its height at 300 K. As it came, that energy is 28 meV, for a Huang–Rhys factor of 1.7, which is only for information. The two states' parabolas cross 4.2 eV up, which is the classical barrier to capture without light. Any error in DD-RSH-CAM's gap passes into these energies."]}, "run_times": ["HSE06 single point, with a search for lower states, in our DFT code, 2 runs (48 atoms): 81 to 128 s each on 8 vCPUs (AMD EPYC).", "HSE06 relaxation, with a search for lower states, in our DFT code, 3 runs (48 atoms): 73 to 240 s each on 8 vCPUs (AMD EPYC).", "HSE06 band edges of the host in our DFT code (4 atoms): 7 s on 16 vCPUs (AMD EPYC).", "HSE06 relaxation of the host's own cell in our DFT code (4 atoms): 20 s on 8 vCPUs (Intel Xeon).", "HSE06 band edges of the host in our DFT code (4 atoms): 28 s on 8 vCPUs (Intel Xeon).", "DD-RSH-CAM single point, with a search for lower states, in our DFT code, 2 runs (48 atoms): 77 to 149 s each on 8 vCPUs (AMD EPYC).", "DD-RSH-CAM relaxation, with a search for lower states, in our DFT code, 3 runs (48 atoms): 109 to 312 s each on 8 vCPUs (AMD EPYC).", "DD-RSH-CAM band edges of the host in our DFT code (4 atoms): 7 s on 16 vCPUs (AMD EPYC).", "DD-RSH-CAM relaxation of the host's own cell in our DFT code (4 atoms): 11 s on 8 vCPUs (AMD EPYC).", "DD-RSH-CAM band edges of the host in our DFT code (4 atoms): 43 s on 8 vCPUs (Intel Xeon).", "HSE06 single point of a reference in our DFT code, 2 runs (2 to 4 atoms): 17 to 23 s each on 8 vCPUs (AMD EPYC).", "r²SCAN+rVV10 single point, with a search for lower states, in our DFT code, 2 runs (48 atoms): 76 to 130 s each on 8 vCPUs (Intel Xeon).", "r²SCAN+rVV10 single point of a reference in our DFT code, 2 runs (2 to 4 atoms): 3 to 4 s each on 8 vCPUs (AMD EPYC)."]}